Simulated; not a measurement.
{"material": "amorphous Si₅₆La₂₉Al₁₅ oxide", "family": "silicate glasses and oxynitrides", "design": {"base": "Si", "second": "La", "second_percent": 29, "third": "Al", "third_percent": 15, "fourth": null, "fourth_percent": 0, "nitrogen": 0}, "nominal_atomic_percent": {"Al": 5.4, "La": 10.43, "O": 64.03, "Si": 20.14}, "method": "One cell of this glass, which learned potentials quenched from the melt and DFT then relaxed. One cell's values scatter about the glass's. Springs kept the hot anions from pairing. So fast a quench leaves more disorder than a real glass has, and the composition may really crystallise or unmix. VASP then calculated the cells in r²SCAN+rVV10 at one k-point, without spin. A cell counts as relaxed if no force is over 0.15 eV/Å. A learned potential proposes how the ions follow a strain or a field, and directions in which it slides are pinned. That can leave one cell's modulus a fifth too high. The moduli are Voigt's averages, an upper bound. Neighbours are counted within 1.32 times the cation's usual distance to its three nearest anions, and their means are over the cations. The mean bond length averages each kind of bond's median. The formation energy is from the elements' crystals and molecules, whose runs had their own cutoff and k-meshes, with no correction. The electrons' responses are plain r²SCAN's. The spectrum is of independent electrons on a finer mesh, with the empty bands raised by HSE06's shift. Tauc's line is fitted where α is 30,000 to 200,000 per cm, and no gap is given where it ends well below the cells' lowest transitions. The index is at 633 nm, from ε∞ in a finite field, with that spectrum's dispersion.", "check_against_measurements": {"summary": "Against measurements on dense films and bulk glasses of oxides and oxynitrides, this method's mean error, and its root-mean-square error in a change, were: density 1% low and 5% (45 cases); Young's modulus 18% low and 21% (29 cases); index 1% high and 3% (34 cases); dielectric constant κ 3% low and 37% (76 cases); Tauc gap 13% low and 23% (31 cases, and 1 with no value). Over amorphous materials of all sorts, they were 1% high and 2% for 50 bond lengths, and 1% high and 13% for 53 coordination numbers. No formation energy or thermal conductivity was compared.", "properties": {"density": {"bar": "met", "least_change_taken_as_resolved": "12%"}, "Young's modulus": {"bar": "missed, with an error in a change of 21% (23% among films), against a bar of 11% and 64% for predicting no change", "least_change_taken_as_resolved": "26%"}, "refractive index": {"bar": "missed, with an error in a change of 4.1% among films, against a bar of 3.5% and 19% for predicting no change", "least_change_taken_as_resolved": "7%"}, "dielectric constant κ": {"bar": "missed, with an error in a change of 37% (45% among films), against a bar of 15% and 90% for predicting no change", "least_change_taken_as_resolved": "57%"}, "Tauc gap": {"bar": "missed, with an error in a change of 23%, against a bar of 9% and 39% for predicting no change", "least_change_taken_as_resolved": "26%"}, "mean bond length": {"bar": "missed, with an error in a change of 2.7% among films, against a bar of 2% and 22% for predicting no change", "least_change_taken_as_resolved": "4%"}, "mean coordination number": {"bar": "missed, with an error in a change of 13% (15% among films), against a bar of 10% and 69% for predicting no change", "least_change_taken_as_resolved": "17%"}}}, "atoms_in_the_cell": {"Al": 6, "La": 10, "O": 64, "Si": 20}, "density_g_per_cm3": 3.665, "youngs_modulus_gpa": 73.012, "mean_coordination": 4.778, "mean_bond_length_angstrom": 1.996, "formation_energy_ev_per_atom": -3.267, "bulk_modulus_gpa": 58.73, "shear_modulus_gpa": 28.238, "failures": [], "structure_from_the_learned_potential": {"cubic_cell_side_angstrom": 11.26, "positions_angstrom": {"Al": [[2.586, 9.764, 0.131], [11.084, 9.935, 3.7], [8.873, 0.871, 4.618], [9.774, 3.262, 2.523], [9.279, 4.499, 0.401], [1.365, 2.907, 6.262]], "La": [[8.071, 0.124, 9.635], [6.882, 3.876, 3.737], [4.895, 1.819, 0.167], [9.078, 7.825, 8.868], [5.526, 1.19, 6.349], [0.371, 1.69, 10.964], [1.628, 5.337, 10.609], [6.019, 6.472, 0.335], [11.066, 11.224, 7.041], [3.025, 8.975, 5.16]], "O": [[6.072, 4.633, 8.801], [6.298, 11.113, 0.03], [8.051, 6.624, 4.982], [4.864, 2.821, 4.833], [9.819, 11.11, 11.096], [10.645, 6.038, 4.614], [0.075, 3.826, 3.056], [4.239, 5.312, 4.347], [1.175, 1.575, 2.382], [1.457, 10.611, 3.927], [3.361, 1.045, 3.74], [9.979, 2.906, 0.779], [7.161, 0.424, 4.515], [0.384, 8.375, 4.252], [4.678, 9.164, 7.714], [10.577, 10.05, 2.085], [5.908, 10.375, 2.5], [3.935, 0.303, 8.354], [1.017, 10.583, 0.076], [2.356, 4.211, 5.866], [2.769, 1.865, 10.126], [3.4, 4.98, 9.293], [9.735, 9.87, 8.251], [10.136, 7.303, 2.366], [11.224, 3.835, 9.642], [10.534, 8.482, 11.199], [2.747, 6.892, 5.808], [6.016, 6.019, 2.643], [8.093, 4.665, 10.414], [4.529, 5.228, 6.886], [10.433, 5.868, 0.168], [3.322, 6.085, 0.886], [2.187, 9.977, 7.18], [9.623, 6.493, 7.107], [4.3, 2.803, 8.098], [7.069, 8.291, 6.809], [7.012, 2.957, 6.163], [10.465, 1.501, 8.809], [3.755, 7.587, 3.044], [9.209, 1.611, 6.204], [5.336, 8.562, 0.618], [6.733, 10.868, 7.63], [5.185, 2.545, 2.355], [11.169, 3.419, 6.999], [5.529, 7.474, 4.86], [2.118, 8.41, 1.115], [8.263, 7.314, 0.306], [7.018, 8.886, 9.255], [1.077, 1.669, 5.051], [2.79, 3.477, 3.119], [8.978, 4.326, 5.511], [5.068, 10.317, 5.035], [8.84, 2.204, 3.502], [1.915, 1.77, 7.542], [6.848, 2.198, 9.832], [1.557, 3.591, 0.792], [3.884, 10.76, 0.812], [1.367, 6.46, 2.714], [10.059, 10.847, 4.775], [8.904, 3.462, 8.074], [5.734, 4.014, 0.005], [7.401, 9.122, 4.283], [8.586, 4.533, 2.086], [2.946, 9.427, 9.722]], "Si": [[6.317, 9.323, 7.866], [7.063, 7.871, 5.24], [9.784, 7.25, 0.792], [6.785, 3.803, 10.026], [3.363, 9.983, 8.301], [0.02, 6.995, 3.489], [8.566, 3.091, 6.524], [5.412, 10.109, 0.963], [1.74, 0.92, 3.789], [1.387, 3.261, 2.356], [10.483, 3.115, 8.411], [4.049, 2.516, 3.502], [3.128, 1.734, 8.58], [10.794, 10.026, 0.515], [9.409, 5.908, 5.645], [6.345, 10.357, 4.04], [2.643, 7.123, 1.895], [4.913, 6.583, 3.642], [3.371, 5.42, 5.756], [4.531, 4.467, 8.292]]}}, "structure_relaxed_by_dft": {"cubic_cell_side_angstrom": 11.243, "positions_angstrom": {"Al": [[2.564, 9.795, 0.174], [11.068, 9.908, 3.714], [8.86, 0.86, 4.629], [9.765, 3.251, 2.538], [9.283, 4.517, 0.424], [1.345, 2.896, 6.219]], "La": [[8.042, 0.123, 9.637], [6.889, 3.904, 3.765], [4.891, 1.858, 0.127], [9.027, 7.779, 8.852], [5.509, 1.166, 6.329], [0.374, 1.699, 10.948], [1.677, 5.301, 10.549], [5.99, 6.503, 0.28], [11.04, 11.177, 7.047], [3.014, 8.935, 5.162]], "O": [[6.142, 4.634, 8.718], [6.261, 11.107, 0.012], [8.039, 6.592, 4.99], [4.905, 2.823, 4.8], [9.783, 11.128, 11.103], [10.632, 5.995, 4.615], [0.087, 3.813, 3.06], [4.228, 5.293, 4.289], [1.195, 1.559, 2.365], [1.464, 10.573, 3.923], [3.377, 1.038, 3.758], [9.974, 2.917, 0.79], [7.154, 0.41, 4.53], [0.372, 8.349, 4.271], [4.629, 9.114, 7.723], [10.528, 10.054, 2.116], [5.917, 10.362, 2.493], [3.913, 0.307, 8.326], [0.994, 10.604, 0.113], [2.39, 4.165, 5.862], [2.756, 1.901, 10.091], [3.484, 5.032, 9.235], [9.687, 9.851, 8.275], [10.101, 7.291, 2.386], [11.233, 3.847, 9.603], [10.501, 8.499, 11.212], [2.729, 6.849, 5.793], [6.007, 6.033, 2.595], [8.127, 4.661, 10.392], [4.581, 5.207, 6.811], [10.456, 5.872, 0.19], [3.289, 6.114, 0.864], [2.15, 9.951, 7.181], [9.637, 6.453, 7.109], [4.319, 2.806, 8.079], [7.03, 8.255, 6.803], [6.983, 2.928, 6.2], [10.478, 1.508, 8.787], [3.732, 7.586, 3.042], [9.184, 1.59, 6.22], [5.25, 8.576, 0.617], [6.689, 10.817, 7.65], [5.189, 2.544, 2.315], [11.136, 3.428, 6.949], [5.513, 7.443, 4.844], [2.087, 8.453, 1.164], [8.255, 7.268, 0.306], [6.947, 8.787, 9.265], [1.069, 1.652, 5.026], [2.801, 3.463, 3.116], [8.94, 4.299, 5.516], [5.059, 10.279, 5.033], [8.833, 2.197, 3.521], [1.91, 1.789, 7.512], [6.869, 2.206, 9.785], [1.572, 3.582, 0.791], [3.854, 10.805, 0.848], [1.357, 6.445, 2.718], [10.051, 10.82, 4.798], [8.894, 3.458, 8.08], [5.736, 4.047, 11.178], [7.395, 9.089, 4.274], [8.59, 4.534, 2.108], [2.909, 9.466, 9.741]], "Si": [[6.271, 9.268, 7.874], [7.045, 7.841, 5.231], [9.778, 7.245, 0.806], [6.824, 3.814, 9.97], [3.332, 9.974, 8.3], [0.012, 6.97, 3.498], [8.538, 3.068, 6.539], [5.373, 10.123, 0.972], [1.753, 0.9, 3.777], [1.398, 3.252, 2.355], [10.485, 3.12, 8.38], [4.07, 2.505, 3.481], [3.125, 1.753, 8.545], [10.752, 10.04, 0.544], [9.397, 5.873, 5.647], [6.339, 10.332, 4.035], [2.611, 7.137, 1.894], [4.899, 6.577, 3.604], [3.384, 5.389, 5.714], [4.591, 4.469, 8.231]]}}, "run_times": ["melt and quench on the learned potential PET-MAD-S 1.6 (with VASP's single points, to correct its pressure), 6 runs (100 to 103 atoms): 5,514 to 5,962 s each on 4 vCPUs (AMD EPYC).", "r²SCAN+rVV10 relaxation in VASP, 6 runs (100 to 103 atoms): 334 to 1,359 s each on 16 vCPUs (AMD EPYC, Intel Xeon).", "r²SCAN response to a field in VASP, 4 runs (100 to 103 atoms): 1,202 to 2,603 s each on 16 vCPUs (AMD EPYC, Intel Xeon).", "r²SCAN response to a field in VASP (again, by damped steps, as the Born charges had missed their sum rule), 2 runs (100 atoms): 2,965 to 3,405 s each on 16 vCPUs (AMD EPYC).", "r²SCAN+rVV10 force constants in VASP, 4 runs (100 to 103 atoms): 510 to 1,167 s each on 16 vCPUs (AMD EPYC).", "r²SCAN+rVV10 elastic constants in VASP, 6 runs (100 to 103 atoms): 1,259 to 1,653 s each on 16 vCPUs (AMD EPYC, Intel Xeon).", "HSE06 levels in VASP, 4 runs (100 to 103 atoms): 211 to 300 s each on 16 vCPUs (AMD EPYC, Intel Xeon).", "r²SCAN optical spectrum in VASP, 4 runs (100 to 103 atoms): 673 to 1,012 s each on 16 vCPUs (AMD EPYC, Intel Xeon)."]}